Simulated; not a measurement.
{"formula": "RbLiPb2Cl6", "space_group": "R3", "property": "electric field gradients and quadrupole couplings", "method": {"name": "r²SCAN+rVV10", "program": "dft", "known_error": "In our tests on 74 crystals, 83 quadrupole couplings of various elements lay typically 10% from the measured ones, and within 25% four times in five, though small ones can be far off."}, "notes": ["The gradients are for atoms at rest. Vzz is the tensor's principal value of largest size. A coupling is the size of eQVzz/h, for the isotope's tabulated quadrupole moment Q (Stone, IAEA, INDC(NDS)-0833, 2021). A site's number counts its element's sites in the structure's order.", "Spin–orbit coupling is left out, which can move the gradients at and beside Pb. In our tests it moved some heavy elements' by next to nothing, and Bi's in Bi₂Se₃ by over half.", "We haven't compared a gradient at Pb1 and Pb2 with measurement, so the known error doesn't cover it.", "The remaining notes are on the crystal's structure and ground state.", "Without spin–orbit coupling, the gap in r²SCAN+rVV10 of a halide of Tl or Pb is typically about 10% too narrow.", "With spin–orbit coupling a gap in r²SCAN+rVV10 is usually too narrow, so it needn't be nearer the real one than the gap without."], "caution": "Some of these results are doubtful; see the notes after them.", "structure": {"cell": {"a": 7.301, "c": 19.264}, "sites": [["Rb", "3a", 0, 0, 0], ["Li", "3a", 0, 0, 0.4752], ["Pb", "3a", 0, 0, 0.276], ["Pb", "3a", 0, 0, 0.7921], ["Cl", "9b", 0.0193, 0.3223, 0.5448], ["Cl", "9b", 0.0348, 0.6118, 0.0501]], "relaxed_in": "r²SCAN+rVV10", "starting_structure": "a calculated one from the Alexandria database"}, "values": {"sites": {"Rb": {"Vzz_1e21_V_per_m2": 3.42, "asymmetry": 0.0, "isotope": "87Rb", "quadrupole_coupling_size_MHz": 11.0, "highest_NQR_line_MHz": 5.52}, "Li": {"Vzz_1e21_V_per_m2": 0.0}, "Pb1": {"Vzz_1e21_V_per_m2": -0.119, "asymmetry": 0.0}, "Pb2": {"Vzz_1e21_V_per_m2": 2.68, "asymmetry": 0.0}, "Cl1": {"Vzz_1e21_V_per_m2": -4.72, "asymmetry": 0.93, "Vzz_axis": "at 74° to its shortest bond (to Li)", "isotope": "35Cl", "quadrupole_coupling_size_MHz": 9.33, "highest_NQR_line_MHz": 5.3}, "Cl2": {"Vzz_1e21_V_per_m2": 8.03, "asymmetry": 0.12, "Vzz_axis": "at 84° to its shortest bond (to Li)", "isotope": "35Cl", "quadrupole_coupling_size_MHz": 15.9, "highest_NQR_line_MHz": 7.95}}}, "ground_state": {"method": "r²SCAN+rVV10", "program": "dft", "energy_above_hull_meV_per_atom": 92, "magnetic_order": "none"}, "notes_on_the_results": {"notes": ["By Löwdin's projections, Cl1's p orbital along the axis of Vzz holds 1.93 electrons, and the two across it 1.82 each on average; Cl2's p orbital along the axis of Vzz holds 1.73 electrons, and the two across it 1.92 each on average. These counts move charge from anions to cations, so they compare only between sites with like neighbours, and to about 0.03 electron. In our tests an imbalance of under 0.2 electron followed the gradient poorly.", "At Li, Vzz is under 0.005 in size, and is counted as zero.", "Where the asymmetry is near 1, Vzz's sign and axis say little."]}, "run_times": {"this_property": ["r²SCAN+rVV10 single point with electric field gradients (10 atoms, 5×5×5 k-mesh): 43 s on 4 vCPUs (Intel Xeon).", "r²SCAN+rVV10 single point (10 atoms, 5×5×5 k-mesh): 54 s on 4 vCPUs (Intel Xeon).", "Together these used 6.5 vCPU-minutes."]}}